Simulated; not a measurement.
{"title": "The residual resistivity of Rh2Si (space group Pnma) with Si on sites of Rh, 6.2 for each 100 of all its sites, which is 9% of its Rh sites", "composition, at.%": {"Si": 39.6, "Rh": 60.4}, "the perfect crystal": "Rh2Si (space group Pnma), Pnma (62)", "series": ["The residual resistivity of Rh2Si (space group Pnma) with Si on sites of Rh", "The residual resistivity of Rh2Si (space group Pnma) with defects, about 6 for each 100 of all the crystal's sites", "The residual resistivity of silicides with Si on sites of the other element, about 6 for each 100 of all the crystal's sites"], "method": "The Kubo–Greenwood formula, summed by our own script on the levels and velocities of plane-wave PAW DFT in VASP 6.6.1, in r²SCAN, PBEsol and LDA, all on structures that PBEsol relaxed at 400 eV on 2×2×2 k-points. Each method has one self-consistent run on each cell, on 8 other inequivalent k-points, at 400 eV, with a Gaussian smearing of 0.1 eV and the PBE PAW datasets Si and Rh. The runs have no spin, and no moments were tried. A periodic cell conducts perfectly by itself, so each one's conductivity, as a mean over directions, was summed with an added scattering rate η of 0.1 to 0.5 eV (a Lorentzian's half width), and fitted to 1/(ρ + aη) + cη. The result is the cells' mean ρ, and the extrapolation is our own. The atoms are at rest, so it leaves out phonons, as well as grain boundaries, surfaces, spin–orbit coupling and localisation beyond the cell.", "structures found by": "Three supercells of different shapes each had 64 Si and 128 Rh sites. In each, 12 random Rh atoms were replaced by Si. Each cell was shaken and relaxed on the learned potential PET-MAD, and PBEsol then relaxed its atoms and its cell. The disorder is frozen in, and wasn't annealed. We didn't calculate whether the crystal would hold so much, or would hold it in this form, so a real film may instead have other defects, clusters or a second phase.", "our tests": "We compared about 680 of our results with about 3 defects for each 100 sites, in PBEsol, with the dilute limit by another method and program, which they needn't match exactly. In hosts with ample carriers, about 530 defects with no spin gave a median of 0.99 times that limit, with four fifths between 0.78 and 1.22 times, and all between 0.3 and 2.5. Another 70 weak scatterers, whose limit is under 5 µΩ·cm, gave 0.8 to 2.3 times, and 34 that were run with spin 0.2 to 1.9. In semimetals and other hosts with few carriers, 46 gave 0.1 to 3.3 times. That leaves out the cases that we call unresolved and ten whose guests lay in another place, and no larger amount was compared. The functionals share these errors, so their spread is no bound on them.", "lab check": "This method narrowly passed its lab check on crystals. r²SCAN (or PBEsol, for three with moments) was off by a factor of 1.32 on average, where our limit for passing is 1.35, against the measured residual resistivities of 21 crystals with 2 to 26% of vacancies or solutes. It gave 0.6 to 1.3 times the measured value, but 3.5 times for one nitride whose perfect crystal is unstable. It put in the right order all ten pairs that differ only in amount, and whose measured values differ by over 20%. None had interstitials or exchanged atoms, and none was of NiAl, TiN, Ru, Mo, Rh or Ir.", "doubts": ["Some of these results are doubtful; see the notes after them."], "results": {"r²SCAN": {"the residual resistivity, in µΩ·cm": 166, "the same from each cell alone, µΩ·cm": [173, 165, 159], "the same from η of 0.2 to 0.6 eV, µΩ·cm": 169, "the same for the perfect crystal, which should give zero, µΩ·cm": 20.4, "states at the Fermi level, per eV and atom": 0.5, "the perfect crystal's states there": 0.73}, "PBEsol": {"the residual resistivity, in µΩ·cm": 164, "the same from each cell alone, µΩ·cm": [170, 163, 158], "the same from η of 0.2 to 0.6 eV, µΩ·cm": 167, "the same for the perfect crystal, which should give zero, µΩ·cm": 20.6, "states at the Fermi level, per eV and atom": 0.53, "the perfect crystal's states there": 0.78}, "LDA": {"the residual resistivity, in µΩ·cm": 162, "the same from each cell alone, µΩ·cm": [168, 162, 157], "the same from η of 0.2 to 0.6 eV, µΩ·cm": 166, "the same for the perfect crystal, which should give zero, µΩ·cm": 20.5, "states at the Fermi level, per eV and atom": 0.53, "the perfect crystal's states there": 0.79}}, "the methods' range, as % of their mean": 2, "the resistivity over the number of defects for each 100 of all the sites, µΩ·cm": {"r²SCAN": 27, "PBEsol": 26, "LDA": 26}, "each element's rough share of the states at the Fermi level within the atoms' spheres, in r²SCAN, %": {"Si": 5, "Rh": 96}, "the relaxed cells, in PBEsol": {"density, g/cm³": 9.28, "the perfect crystal's density, g/cm³": 9.98, "swelling over the perfect crystal with as many sites, % by volume (unsure by 0.5 points or more)": 1.1, "the largest principal strain of any cell against the perfect crystal, at equal volumes, % (unsure by up to 2 points)": 2.5, "rms move of the atoms from their sites, Å": 0.23, "shortest and typical distance from an atom of the first element to the nearest of the second, Å": {"Si–Si": [2.44, 2.7], "Si–Rh": [2.26, 2.37], "Rh–Rh": [2.67, 2.74]}}, "the first cell": {"vectors, Å": [[5.34, -11.762, 0.091], [10.766, 7.883, 0.026], [0.085, -0.073, 14.899]], "atoms, Å": [["Si", 4.38, 1.05, 3.08], ["Si", 6.63, -8.83, 4.7], ["Si", 1.48, 1.06, 0.78], ["Si", 3.85, 2.72, 6.54], ["Si", 4.07, 0.94, 10.36], ["Si", 6.57, -8.86, 12.15], ["Si", 1.6, 0.96, 8.27], ["Si", 9.33, -8.95, 14.2], ["Si", 9.54, -6.85, 2.95], ["Si", 6.67, -4.89, 4.73], ["Si", 7.18, -6.83, 0.89], ["Si", 9.39, -4.82, 6.58], ["Si", 9.73, -7.09, 10.57], ["Si", 6.68, -4.97, 12.14], ["Si", 6.79, -7.01, 8.41], ["Si", 9.4, -4.94, 14.16], ["Si", 8.07, -4.91, 9.35], ["Si", 9.97, -7.07, 7.89], ["Si", 9.52, -2.93, 2.9], ["Si", 6.61, -1.01, 4.6], ["Si", 6.74, -2.92, 0.85], ["Si", 9.36, -0.99, 6.68], ["Si", 9.89, -3.18, 10.32], ["Si", 6.32, -1.16, 12.08], ["Si", 6.96, -2.72, 8.35], ["Si", 9.3, -1.13, 14.09], ["Si", 8.93, -1.2, 11.49], ["Si", 9.51, 1.04, 3.21], ["Si", 6.43, 2.94, 4.45], ["Si", 6.71, 0.94, 0.91], ["Si", 9.42, 2.82, 6.73], ["Si", 9.71, 1.02, 0.69], ["Si", 9.91, 1.09, 10.3], ["Si", 6.66, 2.96, 12.07], ["Si", 6.85, 1.03, 8.07], ["Si", 9.01, 2.85, 14.09], ["Si", 7.24, 0.92, 10.61], ["Si", 9.56, 4.83, 2.89], ["Si", 11.65, -4.89, 4.32], ["Si", 6.87, 4.91, 0.74], ["Si", 14.69, -4.78, 6.88], ["Si", 7.85, 4.85, 5.72], ["Si", 9.61, 4.92, 10.4], ["Si", 11.71, -5.02, 11.82], ["Si", 7.27, 4.89, 8.31], ["Si", 9.37, 6.72, 14.19], ["Si", 15.0, -3.18, 2.94], ["Si", 11.62, -0.86, 4.49], ["Si", 12.29, -2.93, 0.96], ["Si", 14.62, -0.94, 6.95], ["Si", 13.04, -2.9, 5.79], ["Si", 14.2, -0.94, 4.08], ["Si", 14.94, -2.91, 10.52], ["Si", 11.8, -0.82, 12.04], ["Si", 12.26, -2.97, 8.37], ["Si", 14.68, -1.13, 14.17], ["Si", 13.04, -2.97, 13.12], ["Si", 4.5, -6.79, 3.2], ["Si", 12.09, 3.02, 4.55], ["Si", 12.2, 0.9, 1.01], ["Si", 4.0, -4.89, 6.78], ["Si", 4.62, -6.79, 0.5], ["Si", 4.11, -6.89, 10.48], ["Si", 11.81, 3.02, 11.89], ["Si", 12.45, 0.99, 8.24], ["Si", 3.96, -4.8, 14.03], ["Si", 11.72, 3.12, 14.48], ["Si", 4.53, -3.03, 3.15], ["Si", 1.33, -1.07, 4.6], ["Si", 1.59, -2.75, 0.88], ["Si", 3.87, -1.04, 6.78], ["Si", 3.15, -0.92, 1.91], ["Si", 4.16, -3.01, 10.44], ["Si", 1.19, -0.98, 12.02], ["Si", 1.52, -2.93, 8.25], ["Si", 3.93, -1.03, 13.99], ["Rh", 5.41, -8.92, 2.58], ["Rh", 5.29, 1.04, 5.3], ["Rh", 8.18, -8.84, 1.59], ["Rh", 2.49, 0.88, 5.92], ["Rh", 1.96, 0.83, 3.16], ["Rh", 8.95, -8.77, 4.31], ["Rh", 4.32, 0.85, 0.6], ["Rh", 6.25, -8.87, 7.05], ["Rh", 5.51, -8.77, 9.92], ["Rh", 5.32, 0.96, 12.54], ["Rh", 8.42, -8.69, 8.96], ["Rh", 2.54, 0.94, 13.46], ["Rh", 1.79, 0.96, 10.68], ["Rh", 8.91, -8.88, 11.83], ["Rh", 4.5, 0.95, 7.98], ["Rh", 6.19, -8.72, 14.61], ["Rh", 5.47, -4.98, 2.2], ["Rh", 10.67, -6.81, 5.3], ["Rh", 8.2, -4.79, 1.49], ["Rh", 8.14, -6.86, 6.29], ["Rh", 7.15, -6.86, 3.32], ["Rh", 8.99, -4.91, 4.22], ["Rh", 9.83, -6.87, 0.57], ["Rh", 6.59, -4.87, 7.37], ["Rh", 5.55, -4.91, 9.93], ["Rh", 10.65, -6.92, 12.82], ["Rh", 7.97, -6.89, 13.48], ["Rh", 7.34, -6.84, 10.71], ["Rh", 9.12, -4.95, 11.65], ["Rh", 6.22, -5.05, 14.51], ["Rh", 5.58, -0.97, 2.29], ["Rh", 10.63, -2.96, 5.23], ["Rh", 8.31, -0.81, 1.42], ["Rh", 7.96, -2.91, 6.04], ["Rh", 7.15, -2.98, 3.26], ["Rh", 9.02, -1.01, 4.26], ["Rh", 9.93, -2.88, 0.56], ["Rh", 6.26, -0.96, 6.97], ["Rh", 5.65, -0.88, 9.83], ["Rh", 10.49, -2.79, 12.63], ["Rh", 8.25, -0.75, 9.07], ["Rh", 7.93, -3.12, 13.5], ["Rh", 7.43, -2.92, 10.72], ["Rh", 9.88, -2.96, 8.01], ["Rh", 6.31, -1.06, 14.43], ["Rh", 5.54, 2.95, 2.18], ["Rh", 10.7, 1.12, 5.24], ["Rh", 8.3, 2.79, 1.49], ["Rh", 8.01, 0.96, 6.02], ["Rh", 7.18, 0.98, 3.29], ["Rh", 8.82, 3.07, 4.41], ["Rh", 6.31, 3.16, 6.99], ["Rh", 5.7, 2.66, 9.8], ["Rh", 10.7, 1.27, 13.37], ["Rh", 8.27, 2.75, 8.94], ["Rh", 8.0, 0.5, 12.87], ["Rh", 9.05, 2.78, 11.66], ["Rh", 10.11, 0.89, 7.94], ["Rh", 6.42, 2.74, 14.41], ["Rh", 10.92, -4.88, 2.14], ["Rh", 10.66, 4.96, 5.12], ["Rh", 13.61, -4.9, 1.56], ["Rh", 7.21, 4.91, 3.14], ["Rh", 14.01, -4.88, 4.61], ["Rh", 10.03, 4.74, 0.5], ["Rh", 12.03, -4.88, 6.79], ["Rh", 10.72, -5.32, 9.32], ["Rh", 10.62, 4.95, 12.65], ["Rh", 13.61, -4.84, 9.06], ["Rh", 7.99, 4.82, 13.44], ["Rh", 7.23, 4.81, 10.67], ["Rh", 14.12, -4.85, 11.95], ["Rh", 9.79, 4.88, 7.84], ["Rh", 11.85, -4.78, 14.29], ["Rh", 10.9, -0.77, 2.19], ["Rh", 15.45, -2.59, 5.31], ["Rh", 13.65, -0.96, 1.51], ["Rh", 12.63, -2.75, 3.36], ["Rh", 15.24, -2.93, 0.61], ["Rh", 11.87, -1.13, 6.91], ["Rh", 10.82, -1.02, 9.86], ["Rh", 5.13, -10.77, 12.77], ["Rh", 13.56, -0.98, 9.11], ["Rh", 12.45, -3.01, 10.76], ["Rh", 14.12, -0.98, 11.88], ["Rh", 15.33, -2.9, 8.16], ["Rh", 11.82, -1.15, 14.36], ["Rh", 10.9, 2.79, 2.35], ["Rh", 5.42, -6.74, 5.46], ["Rh", 2.69, -5.01, 1.21], ["Rh", 13.48, 0.86, 5.98], ["Rh", 12.83, 0.95, 3.33], ["Rh", 3.68, -4.93, 4.38], ["Rh", 11.78, 2.97, 6.94], ["Rh", 10.94, 3.07, 9.6], ["Rh", 5.26, -6.93, 12.67], ["Rh", 2.85, -4.89, 9.0], ["Rh", 13.54, 0.99, 13.9], ["Rh", 12.42, 1.03, 10.79], ["Rh", 3.4, -5.0, 11.76], ["Rh", 4.5, -6.84, 8.09], ["Rh", 10.95, 6.69, 2.43], ["Rh", 5.33, -3.02, 5.41], ["Rh", 2.61, -2.93, 6.0], ["Rh", 2.15, -3.0, 3.12], ["Rh", 3.73, -1.01, 4.31], ["Rh", 4.24, -2.76, 0.67], ["Rh", 0.88, -1.01, 6.96], ["Rh", 10.87, 6.86, 9.81], ["Rh", 5.2, -3.11, 12.68], ["Rh", 2.85, -1.01, 8.98], ["Rh", 2.47, -3.0, 13.47], ["Rh", 1.81, -2.93, 10.67], ["Rh", 3.57, -1.04, 11.68], ["Rh", 4.62, -2.96, 8.1], ["Rh", 0.93, -1.01, 14.45]]}, "notes_on_the_results": {"doubts": ["The perfect crystal should give zero, but gives 20 µΩ·cm in r²SCAN, 21 µΩ·cm in PBEsol and 21 µΩ·cm in LDA, as the fit can take low transitions between a crystal's own bands for scattering, and a distorted host may truly scatter. This value may be too high by about as much.", "Even with no defects, the shaken crystal's atoms ended 0.04 Å (rms) from the sites that another functional gave, so the host is unstable, or its structure depends on the functional. Its own distortion is in these values and in the perfect crystal's."]}, "run_times": ["relaxations with the learned potential PET-MAD, and not DFT, 4 runs (192 atoms): 28 to 57 s each on 4 vCPUs (AMD EPYC, Intel Xeon).", "PBEsol relaxation, in VASP, 7 runs (192 atoms): 587 to 5,768 s each on 32 vCPUs (AMD EPYC, Intel Xeon).", "r²SCAN single point with optical matrix elements, in VASP, 6 runs (192 atoms): 2,201 to 2,893 s each on 32 vCPUs (AMD EPYC, Intel Xeon).", "PBEsol single point with optical matrix elements, in VASP, 6 runs (192 atoms): 846 to 2,204 s each on 32 vCPUs (AMD EPYC, Intel Xeon).", "LDA single point with optical matrix elements, in VASP, 6 runs (192 atoms): 1,613 to 2,186 s each on 32 vCPUs (AMD EPYC)."]}